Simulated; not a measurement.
{"subject": "Diffusion of one Zr adatom on Si(100)-(2×1), with one OH and one H on each dimer, and every OH on the same side of the row", "series": ["Adatoms on Si(100)-(2×1), with one OH and one H on each dimer, and every OH on the same side of the row, in which the adatom changes"], "substrate": "The cell has H₂₄O₄Si₅₆ and one adatom, in 10.87 × 10.87 Å at 90°, and is 26.5 Å high. The slab was cut from the bulk crystal, with 7 atomic layers and an H-capped back. The lowest 2 layers and their H are held. The best arrangements from annealing with the learned potential PET-MAD-S were at most 0.01 eV lower in DFT. Its lattice constants are r²SCAN+rVV10's. The clean slab was relaxed in each semilocal method, also from one random shake, which found nothing lower by over 0.02 eV.", "method": {"r²SCAN+rVV10": "Plane-wave PAW in the DFT code, with a cutoff of 570 eV (the middle of a smooth one), 2 × 2 k-points shifted off Γ, Gaussian smearing of 0.01 eV extrapolated to zero, and a dipole correction. Spin is collinear, with a free moment. Each site and saddle is converged to 0.03 eV/Å on DFT's own forces, and each saddle's DFT curvature along its path is negative or nearly zero, unless a doubt says otherwise. Forces had an SCF tolerance of 1e-6 eV an atom, which is looser than the default. Each energy had the default, and the program's search for lower electronic states.", "rev-vdW-DF2": "Converged in the same way in the same cell, with a cutoff of 510 eV. Its points began at r²SCAN+rVV10's, and it had no search of its own for other sites or paths.", "PBEsol": "Converged in the same way in the same cell, with a cutoff of 510 eV. Its points began at r²SCAN+rVV10's, and it had no search of its own for other sites or paths.", "HSE06+D3(BJ)": "Single points on r²SCAN+rVV10's structures, at 510 eV, with the search for lower electronic states. D3 has its published weights, under which its coefficients can jump along a path, so the barriers are HSE06's without it. Only each route's highest saddle was repeated.", "search": "The learned potential PET-MAD-S v1.6.0, corrected to this case's 495 r²SCAN+rVV10 points, proposed the structures. From 25 unlike places it found 37 sites and traced 72 paths between sites. Exchange with the surface's atoms isn't covered. Every energy here is DFT's, but which sites a saddle joins, and the stability of each point in other directions, rest on that corrected potential. Two uncorrected potentials also relaxed starts on and between the surface's caps. DFT tried 2 proposals of theirs, which gave no site under the lowest until then. Further rounds let routes stop at minima beneath the surface that lie above the lowest site, but DFT converged no lower route, so the sites and routes are the earlier rounds'.", "left_out": "The energies have no zero-point or thermal part, and no spin–orbit coupling. The cell is neutral, and the surface has no defects but those named."}, "known_errors": ["Against 87 measured barriers on flat faces, mostly of metals, r²SCAN+rVV10's median error is 26% (0.08 eV), more often too high than too low, which misses our mark of 20%. Between cases that share an adatom or a substrate and differ by over 0.1 eV, it has the right order in 169 of 186 pairs, with a mean error of 47% of the mean difference. The measurements have errors too, and those of different laboratories sometimes differ severalfold. Only 9 of them aren't on metals (Ge(001), Si(001), TiO2(110), graphene), and there the median error is 31% (0.09 eV), or 26% in PBEsol.", "Against 26 measured adsorption energies of metal atoms, nearly all on metals, r²SCAN+rVV10's median error is 26% (0.53 eV; always guessing the measured median gives 15%), and it binds too strongly in 21. That misses our mark of 10%.", "A harder search from other starts, begun on another potential, was made for 19 random cases of this sort (4 slower ones, on the less symmetric faces above all, had not ended, and may do worse). It changed 1 of 18 barriers by over 0.03 eV (+0.12 eV), and 3 more had a value in only one of the searches. Rearranged structures are only met by chance, and it met one over 0.1 eV below the usual search's lowest in 4 of those cases. In one its lowest site was 0.1 eV (3%) lower.", "Thicker or wider slabs of this sort weren't tried with an adatom."], "meanings": "An adsorption energy is from the clean slab and the free atom, and is negative where the atom binds. A barrier for hopping is the highest saddle on the lowest route that was found from the adatom's lowest site to a copy of it, less that site's energy. A structure counts as rearranged, and not as a site, if an atom of the slab has left its place, or if the adatom lies over 2 Å below where it would touch the slab from above (by covalent radii). The capping O isn't counted in that height, so a site may lie between the caps or under them. At a site no such O has come off the slab. Hydrogen isn't counted in that height, and at a site the hydrogens may have turned, and one may have left its atom, by up to 4.2 Å.", "doubts": ["Some of these results are doubtful; see the notes after them."], "energies_eV": {"barrier for hopping, in any other direction": {"r²SCAN+rVV10": 2.497, "PBEsol": 2.482, "HSE06": 2.456}, "adsorption energy": {"r²SCAN+rVV10": -5.148, "rev-vdW-DF2": -5.402, "PBEsol": -5.917, "HSE06+D3(BJ)": -5.267}, "adsorption energy in the rearranged structure": {"r²SCAN+rVV10": -7.078}}, "not_found": ["r²SCAN+rVV10 has no barrier for hopping in the easiest direction, as it didn't converge on a saddle at the top of the path.", "rev-vdW-DF2 lacks a value where it didn't converge on such a point near the leading method's."], "agreement_between_methods": ["The adsorption energy spans 0.769 eV among these 4 methods, or 14% of their mean size.", "They agree on the sign of each energy that more than one of them gives."], "routes_in_r²SCAN+rVV10": {"barrier for hopping, in any other direction": "The route runs across the dimer rows. On the corrected potential the route has 8 moves, of 0.0, 3.8, 0.3, 0.2, 0.1, 0.5, 2.2 and 1.6 Å, and advances by (-5.5, 5.5) Å. A move of under 0.3 Å is the surface's own rearrangement, such as a dimer's flip. At its highest saddle it is mostly the surface's atoms that move."}, "sites_and_saddles_in_r²SCAN+rVV10": {"lowest site": {"nearest_neighbours_A": "1 H at 1.86, 1 O at 1.95, 1 H at 2.29, 1 O at 2.30", "height_over_the_clean_slab's_outermost_atom_A": -1.12, "most_displaced_atom_of_the_slab_but_any_H_that_keeps_its_bond": "H, by 3.72 Å, with its neighbours 1 Zr at 1.86 Å", "adatom's_Hirshfeld_moment_muB": 0.62, "cell's_moment_muB": 1.0, "atoms_around_the_adatom_A": "Zr 0.00 0.00 0.00; H -0.74 0.00 1.70; O 1.93 -0.03 0.30; H -0.35 2.23 0.38; O -0.32 -2.26 0.24; H -0.76 -2.61 1.03; Si -1.73 1.17 -2.20; H -3.01 -0.12 0.42; Si 2.81 -0.62 -1.00; Si 1.16 -1.65 -2.33; Si -0.75 2.91 -0.97; Si 0.17 -3.33 -1.06; Si -0.30 -0.23 -3.48; Si -3.51 0.25 -0.96"}, "saddle of the hop in another direction": {"energy_over_the_lowest_site_eV": 2.497, "nearest_neighbours_A": "1 H at 1.84, 1 H at 1.85, 1 H at 2.14, 1 Si at 2.62, 1 Si at 2.74, 1 Si at 2.89", "height_over_the_clean_slab's_outermost_atom_A": -0.77, "most_displaced_atom_of_the_slab_but_any_H_that_keeps_its_bond": "H, by 4.71 Å, with its neighbours 1 Zr at 1.84 Å", "adatom's_Hirshfeld_moment_muB": 0.0, "highest_filled_and_lowest_empty_level_at_the_sampled_k_points_from_the_vacuum_eV": {"r²SCAN+rVV10": [-5.62, -4.67], "HSE06+D3(BJ)": [-5.91, -4.49]}, "adatom's_rough_share_of_the_motion_along_the_path": 0.2, "atoms_around_the_adatom_A": "Zr 0.00 0.00 0.00; H -0.67 0.51 1.63; H 1.83 -0.26 0.00; H -1.96 -0.85 -0.04; Si 0.26 2.35 -1.12; Si -0.62 0.61 -2.60; Si -2.49 -0.36 -1.42; O 0.60 -3.02 0.06; H 3.10 -0.78 0.67; H 0.05 -3.53 0.68; Si 0.82 -0.88 -3.76; Si 2.28 -2.24 -2.48; O 3.91 -1.28 0.45"}, "rearranged structure": {"energy_over_the_lowest_site_eV": -1.929, "nearest_neighbours_A": "2 H at 1.87, 2 O at 1.94", "height_over_the_clean_slab's_outermost_atom_A": 0.44, "most_displaced_atom_of_the_slab_but_any_H_that_keeps_its_bond": "H, by 3.47 Å, with its neighbours 1 Zr at 1.87 Å", "adatom's_Bader_charge_e": 2.37, "adatom's_Hirshfeld_moment_muB": 0.0, "highest_filled_and_lowest_empty_level_at_the_sampled_k_points_from_the_vacuum_eV": {"r²SCAN+rVV10": [-5.31, -3.76]}, "atoms_around_the_adatom_A": "Zr 0.00 0.00 0.00; H -1.31 1.32 -0.11; H 0.42 -0.46 1.76; O 1.56 0.68 -0.93; O -0.69 -1.55 -0.94; Si -0.46 -2.16 -2.48; Si 2.17 0.48 -2.47; Si 0.44 -0.41 -3.79; H -3.88 1.17 -1.05"}}, "clean_surface": {"band_edges_on_a_Γ_centred_2x2_mesh_from_the_vacuum_eV": {"r²SCAN+rVV10": [-4.86, -3.55], "HSE06+D3(BJ)": [-5.15, -3.41]}, "the_same_at_the_k_points_of_the_adatom's_runs,_which_can_miss_the_edges": {"r²SCAN+rVV10": [-4.92, -3.38], "HSE06+D3(BJ)": [-5.21, -3.23]}}, "free_atom": {"moment_muB": {"r²SCAN+rVV10": 4.0, "rev-vdW-DF2": 2.0, "PBEsol": 4.0, "HSE06+D3(BJ)": 4.0}, "note": "Each is that method's lowest state, while the real atom has 2 unpaired electrons (by ASE's table)."}, "notes_on_the_results": {"doubts": ["The search in r²SCAN+rVV10 ended with a site or path that DFT hadn't converged and that might change a barrier.", "The search in r²SCAN+rVV10 stopped at its limit of paths or time, with rival routes untraced, so a barrier may be too high.", "In r²SCAN+rVV10 the routes are those of an earlier round of the search. The last round's corrected potential lost one of them, or put its site or top at a point that DFT hadn't converged, within 0.1 eV.", "r²SCAN+rVV10 converged on a lower minimum than the one given, which the search's last paths don't include, so it may have missed a lower site.", "The search met a structure in which the atom has gone beneath the surface, or displaced or reacted with its atoms, and which is 1.93 eV lower in r²SCAN+rVV10. So any barriers are those of a metastable adatom, and the barrier to that structure, which wasn't calculated, may be lower.", "In r²SCAN+rVV10 a path between sites that is lower than the hop leads down into a rearranged structure, on the corrected potential. It wasn't counted as a hop, so the atom may well sink or react before it hops, and no rates are given.", "At the lowest site one O–H bond has gone from 0.96 to 3.01 Å, with that H 1.86 Å from the adatom. So the adsorption energy includes a partial or whole reaction with the surface, and a hop may break and remake such bonds.", "In r²SCAN+rVV10 the lowest site has partly filled or nearly touching levels, so the energy and moment there may depend on the cell and the k-mesh, and no polaron was sought.", "In HSE06+D3(BJ) the lowest site has partly filled or nearly touching levels, so the energy and moment there may depend on the cell and the k-mesh, and no polaron was sought."]}, "run_times": ["r²SCAN+rVV10 relaxation of a clean slab (84 atoms): 84 s on 16 vCPUs (AMD EPYC).", "search for sites and paths on the learned potential PET-MAD-S v1.6.0 (85 atoms): 5,739 s on 8 vCPUs (AMD EPYC).", "r²SCAN+rVV10 single points that steer the search in the DFT code, 58 runs (85 atoms): 58 to 412 s each on 16 vCPUs (AMD EPYC, AMD EPYC 9755, Intel Xeon, Intel Xeon 6975P-C, Intel Xeon Platinum 8375C, Intel Xeon Platinum 8488C).", "search for sites and paths on the learned potential PET-MAD-S v1.6.0, corrected to the DFT points so far, 17 runs (85 atoms): 2,167 to 14,609 s each on 16 vCPUs (AMD EPYC, Intel Xeon).", "r²SCAN+rVV10 points that settle a minimum, and its search for lower states, in the DFT code, 7 runs (85 atoms): 208 to 996 s each on 16 vCPUs (AMD EPYC, Intel Xeon).", "r²SCAN+rVV10 points that settle a saddle, and its search for lower states, in the DFT code, 10 runs (85 atoms): 185 to 4,770 s each on 16 vCPUs (AMD EPYC, Intel Xeon).", "search for sites between the caps, on the learned potential PET-MAD-S v1.6.0 (85 atoms): 181 s on 16 vCPUs (Intel Xeon).", "search for sites between the caps, on the learned potential PET-OMat-S v1.0.0 (85 atoms): 236 s on 16 vCPUs (AMD EPYC).", "r²SCAN+rVV10 single points that steer the search in the DFT code, 75 runs (85 atoms): 12 to 29 s each on one H100.", "r²SCAN+rVV10 points that settle a saddle, and its search for lower states, in the DFT code, 19 runs (85 atoms): 33 to 292 s each on one H100.", "r²SCAN+rVV10 points that settle a minimum, and its search for lower states, in the DFT code, 10 runs (85 atoms): 43 to 82 s each on one H100.", "r²SCAN+rVV10 single point of a clean slab, with the search for lower states, in the DFT code (84 atoms): 50 s on 16 vCPUs (AMD EPYC).", "r²SCAN+rVV10 states of a free atom in the DFT code (1 atoms): 752 s on 8 vCPUs (AMD EPYC).", "r²SCAN+rVV10 single point of a clean slab, for its band edges, in the DFT code (84 atoms): 11 s on one H200.", "rev-vdW-DF2 relaxation of a clean slab, 2 runs (84 atoms): 27 to 84 s each on 16 vCPUs (AMD EPYC).", "rev-vdW-DF2 points that settle a minimum, and its search for lower states, in the DFT code, 2 runs (85 atoms): 68 to 100 s each on one H100.", "PBEsol relaxation of a clean slab, 2 runs (84 atoms): 25 to 59 s each on 16 vCPUs (AMD EPYC, Intel Xeon).", "PBEsol points that settle a minimum, and its search for lower states, in the DFT code, 2 runs (85 atoms): 37 to 60 s each on one H100.", "rev-vdW-DF2 single point of a clean slab, with the search for lower states, in the DFT code (84 atoms): 55 s on 16 vCPUs (AMD EPYC).", "rev-vdW-DF2 states of a free atom in the DFT code (1 atoms): 83 s on 8 vCPUs (AMD EPYC).", "rev-vdW-DF2 points that settle a saddle, and its search for lower states, in the DFT code, 2 runs (85 atoms): 49 to 92 s each on one H100.", "PBEsol single point of a clean slab, with the search for lower states, in the DFT code (84 atoms): 62 s on 16 vCPUs (AMD EPYC).", "PBEsol states of a free atom in the DFT code (1 atoms): 55 s on 8 vCPUs (AMD EPYC).", "PBEsol points that settle a saddle, and its search for lower states, in the DFT code, 2 runs (85 atoms): 64 to 66 s each on one H100.", "HSE06+D3(BJ) single point of a clean slab, with the search for lower states, in the DFT code (84 atoms): 31 s on one H100.", "HSE06+D3(BJ) states of a free atom in the DFT code (1 atoms): 553 s on 8 vCPUs (Intel Xeon).", "HSE06+D3(BJ) single point of a clean slab, for its band edges, in the DFT code (84 atoms): 13 s on one H100.", "HSE06+D3(BJ) single points, with the search for lower states, in the DFT code (85 atoms): 48 s on one H100."]}